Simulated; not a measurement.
{"fragment": "Ir(acac)2", "formula": "IrC10H14O4", "abbreviations": {"acac": "acetylacetonate, C5H7O2"}, "face": "Ir(100)", "about": "Part of a network of reactions for the thermal atomic layer deposition of Ir on itself. The slab was cut from the crystal at rev-vdW-DF2's lattice (a = 3.859 Å), and is 7.7 Å thick, with its lowest 60% of atoms held. In rev-vdW-DF2 its surface energy is 22% above that of the lowest face that was tried, (111). In rev-vdW-DF2's tests of this slab with Cl, CO and an adatom, a finer k-mesh than the energies' moved an energy of adsorption by up to 0.009 eV (0.5%), a wider cell (where the site was the same) by 0.02 eV (0.9%), and more held layers by 0.06 eV (3.3%), where the percentages are of those energies' mean size. This face is as it was cut. A real clean Ir(100) takes on a denser, nearly hexagonal top layer, which many adsorbates undo, and which wasn't calculated.", "method": "Plane-wave PAW DFT. rev-vdW-DF2 made the structures and vibrations, from starts that learned potentials proposed, and r²SCAN+rVV10, optB88-vdW and RPBE are single points on those structures. optB88-vdW is close kin to rev-vdW-DF2, so their agreement shows little, and RPBE has no dispersion, so it binds large fragments too weakly. A star marks what is adsorbed. Each fragment is alone in its cell on a clean face, where a film that grows is crowded and rough. Energies are electronic, with no zero-point energy unless they say so. The slab is Ir125, with its lowest 75 atoms held, in a cell of 1.86 nm² by 25 Å, with a dipole correction. Its k-mesh is 2×2 shifted for structures and 3×3 shifted for energies, which are extrapolated from a Gaussian smearing of 0.2 eV. Each energy had a search for lower electronic states. rev-vdW-DF2's also tested for a magnet, and the other methods have spin only where it found one. Free molecules and solids were relaxed in rev-vdW-DF2 too, in cells and meshes of their own, and each method has one cutoff for them and the slab. Atoms count as bonded within 1.22 times the sum of their covalent radii plus 0.1 Å, and hollows of different stacking aren't told apart. Wavenumbers are with the slab held still, so by the reduced mass the stretch of a bond to one of its atoms is too low, by up to about half where that atom is much the lighter.", "search": "The learned potential PET-MAD relaxed 112 starts, which were made by docking it at random sites. It then tried 96 changes to the lowest. Another learned potential relaxed 144 more starts. DFT relaxed 5 of the proposed structures. Its state came from none of those searches' starts, but from a second search or a saddle's descent.", "known_errors": ["Against 9 binding energies of H, O and small molecules on Ru, Rh and Ir, derived from measurements, the mean absolute error was 0.33 eV (29% of the mean size) in rev-vdW-DF2, 0.49 (43%) in r²SCAN+rVV10, 0.33 (29%) in optB88-vdW and 0.29 (25%) in RPBE. In rev-vdW-DF2, all of them were too strong. RPBE's error is mostly that of NH₃ and two alkanes, which it binds too weakly or not at all. In rev-vdW-DF2, 7 differences between them of over 0.2 eV (0.61 on average) were 25% off, and 100% had the right sign. So rev-vdW-DF2 missed our pass mark (0.2 eV and 25%, with differences under 50% off and 85% right in sign). Trends between faces are barely tested. No measured case had a halogen, a precursor or a large ligand, or was on Mo or a compound.", "In all 26 whole reactions that were checked against tabulated enthalpies (of metal halides, carbonyls and RuO₄), all four methods put the way from the gaseous precursor to the film too far uphill, by a mean 1.6 to 1.9 eV a molecule (47% to 57% of the mean size). Their spread doesn't show this error, and how it's shared among the steps is unknown.", "A random 75 early fragments were searched again, about three times as hard and from another seed. In rev-vdW-DF2 that found a state over 0.1 eV lower (3% of a mean formation energy) in 6 of them, by at most 0.8 eV. The larger ones among them had had about 50 to 65 starts on PET-MAD, where later ones have 112."], "first_starts_that_became_something_else_on_PET-MAD": {"Ir(CH3C(O)CC(CH3)O)(acac)* + H*": 13, "Ir(acac)* + acac*": 4, "IrH(CH3C(O)CC(CH3)O)(acac)*": 2, "Ir(CH3C(CH)O)(CH3CO)(acac)*": 1}, "formation_energy_eV": {"reaction": "Ir(solid) + 10 CH4(g) + 4 H2O(g) → Ir(acac)2* + 17 H2(g)", "rev-vdW-DF2": 8.27, "r²SCAN+rVV10": 8.96, "optB88-vdW": 7.98, "RPBE": 13.21, "range": "5.23 eV, 54% of their mean size (0.98 eV without RPBE)", "signs": "agree"}, "in_rev-vdW-DF2": {"bonded": "Ir to 4 Ir; C to 1 Ir (×4); O to 1 Ir; O to 2 Ir", "bonds_to_the_slab_Å": {"Ir1–Ir(s)": [2.5, 2.51, 2.64, 2.64], "C6–Ir(s)": [2.16], "O7–Ir(s)": [2.0], "C8–Ir(s)": [2.22], "C22–Ir(s)": [2.16], "C24–Ir(s)": [2.19], "O29–Ir(s)": [2.08, 2.21]}, "own_bonds_Å": {"C2–C6": 1.52, "C6–O7": 1.38, "C6–C8": 1.51, "C8–C10": 1.47, "C10–C11": 1.49, "Ir1–O15": 2.09, "C10–O15": 1.28, "C16–C20": 1.51, "Ir1–O21": 2.19, "C20–O21": 1.27, "C20–C22": 1.47, "C22–C24": 1.5, "C24–C25": 1.52, "C24–O29": 1.45}, "bader_charge_e": -0.91, "bader_charges_e": {"Ir1": 0.41, "C2": 0.03, "C6": 0.47, "O7": -0.95, "C8": -0.12, "C10": 0.77, "C11": 0.01, "O15": -1.06, "C16": 0.0, "C20": 0.81, "O21": -1.1, "C22": -0.12, "C24": 0.33, "C25": 0.03, "O29": -0.9}, "work_function_eV": {"clean": 5.81, "with_it": 4.89}, "d_band_centre_of_the_bonded_atoms_when_clean_eV": -2.03, "largest_move_of_a_slab_atom_Å": 0.19, "wavenumbers_cm-1": "70 78 85 92 100 121 127 132 140 146 150 163 175 190 204 206 220 234 249 257 264 292 302 349 359 370 419 447 461 506 527 535 560 577 583 608 641 743 770 826 856 894 897 916 956 959 979 984 990 998 1007 1044 1074 1146 1152 1160 1250 1302 1313 1333 1336 1338 1339 1366 1392 1400 1407 1408 1416 1416 1420 1443 1450 2884 2904 2905 2918 2948 2957 2979 2984 2985 3000 3021 3039 3040 3058", "poses_and_their_eV_above_it_on_the_structures_mesh": [["Ir to 4 Ir; C to 1 Ir (×4); O to 1 Ir; O to 2 Ir", 0.0], ["Ir to 4 Ir; C to 1 Ir (×5); O to 2 Ir (×2)", 0.17], ["Ir to 4 Ir; C to 1 Ir (×3); O to 2 Ir", 0.37], ["Ir to 1 Ir; C to 1 Ir (×4); O to 1 Ir", 0.6]], "structure_Å": "Ir1 0.00 0.00 1.73; C2 -1.79 4.84 3.01; H3 -0.70 4.87 3.00; H4 -2.18 5.84 2.76; H5 -2.14 4.58 4.03; C6 -2.33 3.81 2.03; O7 -3.71 3.84 1.98; C8 -1.71 2.44 2.14; H9 -0.64 2.56 2.36; C10 -2.23 1.34 2.96; C11 -3.59 1.32 3.57; H12 -4.35 1.29 2.77; H13 -3.79 2.25 4.13; H14 -3.70 0.44 4.21; O15 -1.44 0.37 3.20; C16 2.37 2.30 3.32; H17 1.28 2.40 3.46; H18 2.84 2.33 4.32; H19 2.75 3.15 2.74; C20 2.71 0.98 2.69; O21 1.91 0.00 2.80; C22 4.06 0.86 2.11; H23 4.73 1.64 2.52; C24 4.77 -0.45 1.89; C25 4.72 -1.45 3.03; H26 5.32 -2.34 2.79; H27 3.68 -1.76 3.21; H28 5.12 -0.98 3.94; O29 6.15 -0.14 1.59; Ir(s) 1.15 1.42 0.02; Ir(s) 1.18 -1.43 0.04; Ir(s) -1.61 1.40 0.18; Ir(s) -1.53 -1.36 0.07; Ir(s) -1.58 4.12 0.02; Ir(s) -4.31 4.08 0.08; Ir(s) 3.85 1.40 0.03; Ir(s) 3.93 -1.33 0.07; Ir(s) 6.61 1.39 0.07; Ir(s) 6.65 -1.45 0.05"}, "run_times": ["a search for a fragment's poses with the learned potential PET-MAD (154 atoms): 1,747 s on 16 vCPUs (AMD EPYC).", "relaxations with a learned potential, and not DFT (154 atoms): 54 s on one shared H100.", "rev-vdW-DF2 relaxation of a slab, 6 runs (125 to 154 atoms): 186 to 1,434 s each on 16 vCPUs (AMD EPYC, Intel Xeon).", "a run of the DFT code that needed more memory, 2 runs (125 to 154 atoms): 450 to 514 s each on 16 vCPUs (Intel Xeon).", "rev-vdW-DF2 single point on a slab, with a search for lower electronic states, 2 runs (125 to 154 atoms): 419 to 863 s each on 32 vCPUs (AMD EPYC, Intel Xeon).", "r²SCAN+rVV10 single point on a slab, with a search for lower electronic states, 2 runs (125 to 154 atoms): 405 to 614 s each on 16 vCPUs (AMD EPYC).", "optB88-vdW single point on a slab, with a search for lower electronic states, 2 runs (125 to 154 atoms): 155 to 222 s each on 16 vCPUs (AMD EPYC).", "RPBE single point on a slab, with a search for lower electronic states, 2 runs (125 to 154 atoms): 164 to 231 s each on 16 vCPUs (AMD EPYC, Intel Xeon).", "rev-vdW-DF2 single point on a slab, with a search for lower electronic states (125 atoms): 291 s on 16 vCPUs (Intel Xeon).", "rev-vdW-DF2 force constants of an adsorbate by finite differences in the DFT code, 5 runs (154 atoms): 1,457 to 3,191 s each on 16 vCPUs (AMD EPYC, Intel Xeon)."]}